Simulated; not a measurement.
{"formula": "Hf2Ni2Pd", "space_group": "P4/mbm", "property": "Bader charges", "method": {"name": "r²SCAN, with Bader's analysis of the density", "program": "our DFT code", "known_error": "In our tests on over 100 crystals, our DFT code's and VASP's mean charges of an element differed by 0.01 e in the median, and by about 0.3 e at most, in perchlorates, where our DFT code's match a calculation with all the electrons."}, "notes": ["A Bader charge is not an oxidation state: in a salt it's usually smaller, and in an alloy it also counts how the atoms share the space.", "Our own script averages the atoms' charges, and gives any maximum of the density on a bond between two like atoms of a non-metal or metalloid to those atoms.", "Electrons between the atoms, as in an electride, count as an atom's unless the density has a maximum there.", "The values leave out spin–orbit coupling."], "structure": {"cell": {"a": 6.945, "c": 3.214}, "sites": [["Hf", "4g", 0.1733, 0.6733, 0], ["Ni", "4h", 0.3746, 0.8746, 0.5], ["Pd", "2b", 0, 0, 0.5]], "relaxed_in": "r²SCAN", "starting_structure": "a calculated one from the Open Quantum Materials Database"}, "values": {"mean_charges_e": {"Hf": 1.63, "Ni": -1.16, "Pd": -0.96}, "mean_basin_volumes_Å3": {"Hf": 13.2, "Ni": 15.4, "Pd": 20.2}}, "ground_state": {"method": "r²SCAN", "program": "our DFT code", "energy_above_hull_meV_per_atom": 10, "magnetic_order": "none"}, "run_times": {"this_property": ["Our DFT code, r²SCAN single point with Bader charges (10 atoms, 550 k-points): 39 s on 4 vCPUs (AMD EPYC)."]}}